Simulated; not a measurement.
{"formula": "Ba3NdInS6", "space_group": "R-3c", "property": "band gap", "method": {"name": "HSE06, without phonons or spin–orbit coupling", "program": "our DFT code", "known_error": "In our tests on six semiconductors with 4f electrons in the core, HSE06's gap was narrower than the measured one, mostly an edge of absorption, by 0.35 eV on average and by up to 0.6."}, "notes": ["Real 4f levels can lie within the gap, and absorb light below it.", "The gap with spin–orbit coupling isn't calculated, since our PAW files with 4f electrons in the core are only scalar-relativistic.", "Spin–orbit coupling, which is left out, may narrow this gap.", "Coordinates of k are in the reciprocal axes of the conventional cell.", "The remaining notes are on the crystal's structure and ground state.", "Nd is calculated as trivalent, with its 4f electrons held in the core, so their moment and levels are left out. Its PAW file is pslibrary's, regenerated with an added f projector that was set by agreement with VASP."], "structure": {"cell": {"a": 12.128, "c": 14.013}, "sites": [["Ba", "18e", 0.379, 0, 0.25], ["Nd", "6a", 0, 0, 0.25], ["In", "6b", 0, 0, 0], ["S", "36f", 0.0269, 0.1856, 0.3862]], "relaxed_in": "r²SCAN+rVV10", "starting_structure": "a guess, made by putting other elements into another crystal's structure, and relaxing or resizing it with learned potentials"}, "values": {"band_gap_eV": 3.36, "gap_type": "indirect", "valence_top_at": "zone-boundary point k = (0.5, 0.5, 0)", "conduction_bottom_at": "Γ", "least_direct_gap_eV": 3.45, "least_direct_gap_at": "Γ", "band_gap_with_spin_orbit_eV": null}, "ground_state": {"method": "r²SCAN+rVV10", "program": "our DFT code", "energy_above_hull_meV_per_atom": 0, "band_gap_eV": 2.81, "magnetic_order_without_4f_moments": "none"}, "run_times": {"this_property": ["Our DFT code, HSE06 single point with band energies (22 atoms, 3×3×3 k-mesh, bands at 3 k-points): 7.4 min on 16 vCPUs (Intel Xeon)."]}}